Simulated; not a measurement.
{"material": "amorphous Ta₅₀Ti₃₀Pb₂₀ oxide", "nominal_atomic_percent": {"O": 67.21, "Pb": 6.56, "Ta": 16.39, "Ti": 9.84}, "how_its_cells_were_made": "The learned potential PET-MAD-S 1.6 cooled 6 melts of about 98 atoms (starting temperature 4000 to 4400 K) at 87 to 97 K/ps, with its pressure corrected to DFT's, to 45% of their starting temperature, and then to 300 K in a few ps. VASP, in r²SCAN+rVV10 without spin, then relaxed each glass's atoms and volume at 0 K. Springs kept the hot anions from pairing. So fast a quench leaves more disorder than a real glass has, and the composition may really crystallise or unmix.", "cell": "Number 4 of 6. One cell's values scatter about the glass's.", "atoms_in_the_cell": {"O": 66, "Pb": 6, "Ta": 16, "Ti": 10}, "structure": {"method": "A learned potential's quench, last relaxed in r²SCAN+rVV10 by our DFT code.", "cubic_cell_side_angstrom": 10.981, "positions_angstrom": {"O": [[10.29, 10.54, 5.09], [4.82, 5.62, 2.44], [2.78, 1.66, 10.0], [10.24, 8.22, 8.42], [4.98, 5.13, 5.03], [1.78, 9.29, 0.9], [8.22, 9.65, 9.72], [4.08, 3.88, 10.33], [5.49, 4.72, 8.18], [5.75, 9.45, 5.35], [10.73, 8.94, 2.76], [8.28, 4.69, 4.21], [8.93, 8.04, 6.09], [5.57, 6.94, 6.99], [3.69, 6.32, 8.95], [1.32, 4.48, 1.13], [3.1, 8.74, 5.98], [7.9, 5.74, 6.47], [1.72, 4.18, 9.68], [8.02, 9.87, 4.37], [7.25, 7.21, 3.66], [8.05, 7.08, 0.73], [5.38, 1.94, 0.93], [3.79, 2.7, 7.76], [10.19, 3.36, 7.04], [10.02, 8.81, 0.17], [10.08, 3.54, 2.41], [7.32, 9.73, 7.51], [5.72, 10.7, 2.87], [8.18, 1.82, 3.93], [0.87, 4.49, 4.31], [3.16, 0.37, 1.74], [6.77, 3.3, 6.2], [10.12, 6.45, 3.64], [1.17, 1.77, 0.73], [5.92, 1.12, 9.05], [3.4, 3.09, 4.65], [10.41, 0.75, 2.36], [6.47, 10.44, 0.09], [6.14, 8.35, 1.54], [7.88, 0.93, 6.28], [3.39, 3.26, 2.06], [1.44, 6.75, 2.49], [7.22, 4.64, 1.7], [4.53, 8.22, 3.52], [1.01, 10.44, 9.65], [10.11, 5.56, 8.97], [1.11, 6.94, 10.56], [4.8, 10.26, 7.92], [3.96, 10.62, 10.45], [9.81, 0.69, 10.38], [5.05, 1.11, 5.72], [5.69, 8.52, 9.56], [2.77, 0.26, 5.06], [9.87, 10.74, 7.72], [10.27, 3.44, 10.61], [1.37, 2.45, 6.19], [10.41, 5.95, 6.3], [2.09, 4.86, 7.17], [10.34, 6.03, 1.11], [5.76, 5.99, 10.75], [6.07, 2.96, 3.51], [2.79, 0.46, 7.47], [7.62, 6.75, 8.79], [8.38, 9.96, 1.93], [8.21, 2.22, 1.18]], "Pb": [[8.25, 2.56, 7.82], [3.15, 6.95, 4.58], [6.44, 3.38, 10.59], [0.66, 1.91, 8.51], [1.7, 1.51, 3.3], [1.12, 9.89, 6.47]], "Ta": [[4.27, 10.23, 6.08], [0.2, 5.29, 10.52], [4.57, 4.01, 3.45], [8.61, 10.07, 6.15], [0.57, 4.38, 6.18], [8.64, 6.49, 4.71], [6.39, 6.39, 1.46], [5.06, 0.2, 1.19], [2.56, 3.21, 0.34], [10.05, 1.93, 0.77], [8.23, 3.34, 2.84], [5.59, 6.81, 8.89], [0.54, 7.96, 1.23], [10.18, 9.88, 9.44], [7.84, 8.96, 0.54], [9.21, 6.75, 7.79]], "Ti": [[3.42, 4.59, 8.62], [6.4, 10.19, 9.03], [6.08, 5.2, 6.49], [4.08, 1.01, 8.76], [6.69, 1.84, 5.16], [3.12, 1.98, 6.11], [2.27, 10.93, 0.12], [0.28, 5.29, 2.69], [9.69, 10.31, 3.28], [6.09, 8.96, 3.55]]}}, "density": {"method": "The volume that VASP's r²SCAN+rVV10 gave after the learned potential's quench.", "known_error": "It was 4% from the measured density (root mean square) in 45 oxide glasses and dense films.", "g_per_cm3": 7.11}, "thermal_conductivity": {"method": "Calculated by the harmonic theory of Allen and Feldman, in r²SCAN+rVV10 without spin, by our plane-wave PAW DFT code. That relaxed the cell's atoms again at its volume, to 0.003 eV/Å, and found its force constants by perturbation theory, at 500 eV and Γ. They were interpolated to 4×4×4 wavevectors, with the long-ranged forces of the Born charges. A mode's diffusivity sums its couplings to the others by the heat flux, and we gave that sum's delta function a Gaussian's standard deviation of 1.1 meV, which is four spacings of the lower half of the modes. The modes have Bose–Einstein statistics, and the structure is frozen at every temperature. Anharmonicity, the long free paths of sound waves, any electrons' heat and a film's interfaces are left out.", "known_error": "It usually reads low, and it failed its check on films. For about 55 bulk oxide glasses at room temperature, it gave a median 0.8 of the measured value, and 0.65 to 1.1 for eight in ten. About a quarter of those were measured as diffusivities, which we multiplied by our own heat capacities. For 19 oxide and nitride films the median was 0.8 too, but that range was 0.5 to 1.6, and it predicted the changes between one laboratory's films no better than assuming none. In–Zn and In–Ga–Zn oxides read 0.45 to 0.75, and no oxide of Hf or Zr could be checked. Other temperatures are nearly unchecked, and the cold values can be much lower still, as Si₃N₄'s was at 100 K.", "at_300_k_w_per_m_k": 0.712, "along_x_y_and_z_at_300_k_w_per_m_k": [0.664, 0.683, 0.791], "by_temperature_w_per_m_k": {"100 K": 0.331, "150 K": 0.471, "200 K": 0.577, "250 K": 0.655, "300 K": 0.712, "400 K": 0.786, "500 K": 0.828, "600 K": 0.854}}, "dielectric_response": {"method": "Perturbation theory in r²SCAN+rVV10 by our DFT code, on a shifted 2×2×2 mesh, with the ions' part from the harmonic modes at Γ. One soft mode can dominate that part in a cell.", "known_error": "These weren't themselves checked against measurements. In 356 oxide cells both constants were a median 2% above those of a method in VASP, whose static constant erred by about 25% against measured oxides. That one was 1.6 to 1.8 times too high for five of nine films with much La or Zr, and only 0.4 to 0.6 of the four highest measured constants, those of Nb₂O₅, SrTa₂O₆, LaLuO₃ and a bismuth borate.", "electronic_dielectric_constant": 4.94, "static_dielectric_constant": 30.4, "mean_born_charges_e": {"O": -2.65, "Pb": 3.34, "Ta": 6.4, "Ti": 5.24}}, "run_times": ["r²SCAN+rVV10 relaxation, perturbation theory with a field and Allen–Feldman sums in our DFT code (98 atoms): 628 s on 16 vCPUs (AMD EPYC)."]}